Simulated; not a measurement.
{"formula": "CuScSe2", "space_group": "Pnma", "property": "relaxed structure and formation energy", "method": {"name": "r²SCAN", "program": "dft", "known_error": "On compounds other than oxides and halides in our tests, it missed measured formation enthalpies by 0.06 eV per atom and volumes by 1.6% on average. Its competing phases and elements may have used any of our builds. Put on one zero, their energies agreed within 0.13 meV per atom in nine of ten, but about one magnetic run in fifty ended in another state."}, "notes": ["A learned potential took the relaxation's first steps, and DFT finished it. No distortion of lower symmetry was looked for, except any that an order of spins or orbitals brings, so the crystal may be unstable against one.", "The hull is built from a list of measured and predicted phases of these elements, in the same method. Most of those were relaxed by a learned potential and then loosely by DFT, which in a few left the potential's cell as it was.", "In our tests the cohesive energies of 22 transition metals missed by 0.4 eV per atom on average, and a compound carries its elements' errors in proportion.", "A label such as Se1 counts that element's sites, in the structure's order.", "The formation energy is relative to fcc Cu, hcp Sc (ferromagnetic in r²SCAN, unlike the real metal; the moments lower that metal by about 40 meV per Sc atom) and trigonal Se.", "r²SCAN puts Cu's and Ag's filled d levels too high, so such a compound's gap is typically 0.6 to 1.1 eV too narrow, and can close."], "values": {"formation_energy_eV_per_atom": -1.283, "energy_above_hull_meV_per_atom": 10, "cohesive_energy_eV_per_atom": 4.53, "band_gap_eV": 1.11, "gap_is_direct": false, "least_direct_gap_eV": 1.3, "density_g_per_cm3": 5.32, "volume_Å3_per_atom": 20.78, "magnetic_order": "none", "dimensions_of_bonding": 3, "is_polar": false, "nearest_neighbours_Å": {"Cu–Se": 2.38, "Sc–Se": 2.63}, "neighbours": {"Cu": "4 Se (1 at 2.38, 1 at 2.44 and 2 at 2.50 Å), 2 Cu at 2.80 Å and 2 Sc at 3.21 Å [CuSe₄ tetrahedron, angles 103 to 114°]", "Sc": "6 Se at 2.63 to 2.79 Å and 2 Cu at 3.21 Å [ScSe₆ octahedron, angles 86 to 96°]", "Se1": "3 Cu (1 at 2.44 and 2 at 2.50 Å) and 3 Sc (1 at 2.72 and 2 at 2.79 Å)", "Se2": "1 Cu at 2.38 Å and 3 Sc (2 at 2.63 and 1 at 2.75 Å)"}, "shortest_distances_of_other_pairs_Å": {"Sc–Sc": 3.92}, "lowest_mixture_of_other_formulas": [{"formula": "Sc2Se3", "space_group": "Fddd", "share_of_atoms": 0.625, "formation_energy_eV_per_atom": -1.97, "structure_is_from": "the Materials Project"}, {"formula": "Cu3Se2", "space_group": "P-42_1m", "share_of_atoms": 0.312, "formation_energy_eV_per_atom": -0.191, "structure_is_from": "the Materials Project"}, {"formula": "Cu", "share_of_atoms": 0.062}], "energy_above_that_mixture_meV_per_atom": 8}, "measured": ["Measured on CuScSe2 (trigonal, P-3): density 5.39 g/cm³ (X-ray)."], "structure": {"cell": {"a": 13.348, "b": 3.917, "c": 6.36}, "sites": [["Cu", "4c", 0.0486, 0.25, 0.1192], ["Sc", "4c", 0.369, 0.25, 0.9808], ["Se", "4c", 0.045, 0.25, 0.7357], ["Se", "4c", 0.2131, 0.25, 0.2639]], "relaxed_in": "r²SCAN", "before_relaxation": {"source": "a calculated one from the Alexandria database", "space_group": "Pnma", "cell": {"a": 13.408, "b": 3.936, "c": 6.388}, "sites": [["Cu", "4c", 0.0494, 0.25, 0.1246], ["Sc", "4c", 0.3706, 0.25, 0.9769], ["Se", "4c", 0.0469, 0.25, 0.7376], ["Se", "4c", 0.2148, 0.25, 0.2661]]}}, "notes_on_the_results": {"notes": ["Through its 4 Se, Cu shares edges with 2 Cu and 3 Sc, and corners with 2 Cu (Cu–Se–Cu 103°) and 6 Sc. Through its 6 Se, Sc shares edges with 3 Cu and 4 Sc, and corners with 6 Cu and 4 Sc (Sc–Se–Sc 131°).", "The crystal lies 10 meV per atom above another structure of this formula, one from the Materials Project in space group C2/m. That structure has a formation energy of −1.293 eV per atom and 20.8 Å³ per atom, and is listed with 8 atoms in its primitive cell. On its own mesh of k-points, that structure's gap is 0.9 eV in r²SCAN (a full calculation, which looks between those k-points, may find it up to 1 eV narrower, or closed).", "No moments survive from a start with parallel spins.", "The band gap is indirect, from Γ to a point near k = (0, 0, 0.4). The least direct gap lies at Γ. Here k is in the reciprocal axes of the conventional cell."]}, "run_times": {"relaxation_and_ground_state": ["The learned potential PET-MAD, first guess at the structure, which DFT may not use (16 atoms): 19 s on 4 vCPUs (AMD EPYC).", "r²SCAN single point, 2 runs (16 atoms): 34 s (112 k-points) and 42 s (30 k-points, spin-polarised) on 4 vCPUs (Intel Xeon).", "r²SCAN relaxation (16 atoms, 30 k-points, 5 steps): 21 s on 4 vCPUs (Intel Xeon).", "r²SCAN single point with band energies (16 atoms, 30 k-points, bands at 56 k-points): 7 s on 16 vCPUs (AMD EPYC).", "r²SCAN single point with band energies (16 atoms, 30 k-points, bands at 11 k-points): 34 s on 4 vCPUs (Intel Xeon).", "Together these used 12 vCPU-minutes."]}}